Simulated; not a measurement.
{"guest": "Mg", "face": "NiAl(100)", "about": "Mg in place of Ni, from the face inwards. That bears on whether it gathers at the face of a growing film of NiAl, or is buried in it. The face was cut from the crystal with a = 2.88 Å, with Al outermost.", "method": "Plane-wave PAW DFT in VASP 6.6.1, with its usual datasets at 450 eV. rev-vdW-DF2 made the structures, from the proposals of the learned potential PET-MAD. RPBE, BEEF-vdW and r²SCAN+rVV10 are single points on those, with all lengths scaled to each one's own lattice. The face is an ideal one, in a small cell with no other defect, and energies are electronic unless they say otherwise. The slab is Al40Ni32, 11.5 Å thick with its lowest 24 atoms held, in a cell of 0.66 nm² by 25 Å. Its k-mesh is 3×3 for structures and 4×4 shifted for energies, which are extrapolated from a Gaussian smearing of 0.2 eV, and have a dipole correction. The slab's runs have no spin, and each state was tested for a magnet from one start in rev-vdW-DF2. Against rev-vdW-DF2's, lengths are +1.3% in RPBE, +0.7% in BEEF-vdW, -0.7% in r²SCAN+rVV10. The guest is counted from solid Mg, and the atom that it replaces from ferromagnetic solid Ni, which needn't be in equilibrium with this compound.", "search": "One Ni atom was replaced in each of 2 of its planes. At each site, PET-MAD relaxed 32 starts up to 1.5 Å off the site, and DFT the lowest one or two that stayed within 2.4 Å of it and left the other atoms on theirs. Any structure in which whole planes of the film had slid was set aside, even if lower, since these values are for the unfaulted film. The guest may be lower between the atoms, on top of the face, or where a neighbour has filled the site, none of which is sought here, and nor is any barrier.", "known_errors": ["Our check against measurements, mostly quoted ones, had only lone atoms in pure metals, with no halogen and only two on a lattice site. It added the interstitials' zero-point energies. For the deepest H's energy against the enthalpy of solution in the bulk, in 14 cases (H), rev-vdW-DF2 was off by a mean 0.11 eV (24% of their mean size), and by 21% in the changes between them, which met our mark. The first figure is 42% in RPBE, 52% in BEEF-vdW and 23% in r²SCAN+rVV10. For the face's state against the deepest, beside the enthalpy of segregation, in 15 cases (C, S, Si and H), rev-vdW-DF2 was off by a mean 0.29 eV (23% of their mean size), and by 56% in the changes between them, which missed our mark. The first figure is 25% in RPBE, 25% in BEEF-vdW and 30% in r²SCAN+rVV10. Those on a lattice site were off by 0.70 eV (50%) and 0.75 eV (79%), against measurements that we had marked beforehand as weak.", "In random samples, the differences between a case's states and tops moved by a mean 0.01 eV (1% of their mean size) and at most 0.10 eV, in 174 cases, with two more k-points each way in rev-vdW-DF2. Lone atoms' formation energies then moved by a mean 0.01 eV (1% of their mean size) and at most 0.14 eV, in 171 cases. The Bader charges' grid wasn't tested.", "Our DFT code, a second code with its own datasets, differed on the energies between states and tops by a mean 0.02 eV (1% of their mean size) and at most 0.14 eV, in 122 cases, and in r²SCAN+rVV10 by a mean 0.02 eV (1% of their mean size) and at most 0.15 eV, in 122 cases. It didn't repeat the formation energies.", "On lattice sites, a larger slab moved those differences in rev-vdW-DF2 by a mean 0.11 eV (13% of their mean size) and at most 0.53 eV, in 18 cases, and the formation energies by a mean 0.09 eV (5% of their mean size) and at most 0.59 eV, in 20 cases.", "Between the atoms, a larger slab moved those differences in rev-vdW-DF2 by a mean 0.08 eV (4% of their mean size) and at most 0.37 eV, in 9 cases, and the formation energies by a mean 0.05 eV (4% of their mean size) and at most 0.20 eV, in 9 cases.", "With three times the starts, on the same potential, 1 of 119 states and 1 of 15 tops were new or over 0.05 eV lower."], "sites": [{"site_under_the_outermost_atoms_Å": 1.4, "the_guest_lies": "in the site", "formation_energy_eV": {"rev-vdW-DF2": 1.89, "RPBE": 1.83, "BEEF-vdW": 1.88, "r²SCAN+rVV10": 2.11, "range": "0.28 eV, 15% of their mean size", "signs": "agree"}, "energy_over_that_at_4.3_Å_eV": {"rev-vdW-DF2": -0.23, "RPBE": -0.23, "BEEF-vdW": -0.23, "r²SCAN+rVV10": -0.16, "range": "0.07 eV, 33% of their mean size", "signs": "agree"}, "in_rev-vdW-DF2": {"move_off_the_site_Å": 0.47, "height_over_the_clean_face's_outermost_atoms_Å": -0.89, "nearest_neighbours_Å": {"Al": [2.72, 2.72, 2.72, 2.72, 2.83, 2.83, 2.83, 2.83], "Ni": [2.78, 2.78, 2.78, 2.78]}, "bader_charge_e": 1.45, "largest_move_of_a_film_atom_Å": 0.51, "it_and_its_neighbours_Å": "Mg 0.00 0.00 -0.89; Al 0.00 2.46 0.28; Al -2.46 0.00 0.28; Al 2.46 0.00 0.28; Al 0.00 -2.46 0.28; Ni -1.95 -1.95 -1.23; Ni 1.95 -1.95 -1.23; Ni 1.95 1.95 -1.23; Ni -1.95 1.95 -1.23; Al 0.00 -2.03 -2.87; Al 2.03 0.00 -2.87; Al -2.03 0.00 -2.87; Al 0.00 2.03 -2.87"}}, {"site_under_the_outermost_atoms_Å": 4.3, "the_guest_lies": "in the site", "formation_energy_eV": {"rev-vdW-DF2": 2.13, "RPBE": 2.06, "BEEF-vdW": 2.11, "r²SCAN+rVV10": 2.27, "range": "0.21 eV, 10% of their mean size", "signs": "agree"}, "in_rev-vdW-DF2": {"move_off_the_site_Å": 0.12, "height_over_the_clean_face's_outermost_atoms_Å": -4.18, "nearest_neighbours_Å": {"Al": [2.65, 2.65, 2.65, 2.65, 2.65, 2.65, 2.65, 2.65], "Ni": [2.68, 2.83, 2.83, 2.83, 2.84, 2.91]}, "bader_charge_e": 1.47, "largest_move_of_a_film_atom_Å": 0.29, "it_and_its_neighbours_Å": "Mg 0.00 0.00 -4.18; Al 0.00 -2.12 -5.77; Al -2.12 0.00 -5.77; Al 0.00 2.12 -5.77; Al 2.12 0.00 -5.77; Al 0.00 2.20 -2.70; Al 2.20 0.00 -2.70; Al 0.00 -2.20 -2.70; Al -2.20 0.00 -2.70; Ni 0.00 0.00 -1.50; Ni -2.00 -2.00 -4.25; Ni -2.00 2.00 -4.25; Ni 2.00 -2.00 -4.25; Ni 2.00 2.00 -4.25; Ni 0.00 0.00 -7.09"}}], "doubts": ["Some of these results are doubtful; see the notes after them."], "notes_on_the_results": {"doubts": ["The clean slab may be a magnet, as its test with spin gave no usable energy."]}, "run_times": ["rev-vdW-DF2 single points on a crystal at several volumes in VASP, 3 runs (1 to 2 atoms): 356 to 495 s each on 16 vCPUs (AMD EPYC).", "RPBE single points on a crystal at several volumes in VASP, 3 runs (1 to 2 atoms): 28 to 41 s each on 16 vCPUs (AMD EPYC).", "BEEF-vdW single points on a crystal at several volumes in VASP, 3 runs (1 to 2 atoms): 380 to 449 s each on 16 vCPUs (AMD EPYC).", "r²SCAN+rVV10 single points on a crystal at several volumes in VASP, 3 runs (1 to 2 atoms): 86 to 168 s each on 16 vCPUs (AMD EPYC).", "a search with the learned potential PET-MAD, 3 runs (72 atoms): 48 to 95 s each on 16 vCPUs (AMD EPYC, Intel Xeon).", "rev-vdW-DF2 relaxation of a slab in VASP, with the learned potential PET-MAD choosing the steps, 4 runs (72 atoms): 341 to 1,036 s each on 16 vCPUs (AMD EPYC, Intel Xeon).", "rev-vdW-DF2 single point on a slab in VASP, with Bader's charges by critic2, 3 runs (72 atoms): 479 to 515 s each on 16 vCPUs (AMD EPYC, Intel Xeon).", "RPBE, BEEF-vdW and r²SCAN+rVV10 single points on a slab in VASP, 3 runs (72 atoms): 2,121 to 2,385 s each on 16 vCPUs (AMD EPYC, Intel Xeon).", "rev-vdW-DF2 test for spin in VASP, 3 runs (72 atoms): 5,121 to 6,341 s each on 16 vCPUs (AMD EPYC, Intel Xeon)."]}